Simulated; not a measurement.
{"formula": "CaCo3Ga2", "space_group": "P6/mmm", "property": "relaxed structure and formation energy", "method": {"name": "r²SCAN", "program": "dft", "known_error": "On magnetic metals in our tests, it missed measured formation enthalpies by 0.08 eV per atom and volumes by 2% on average. Its competing phases and elements may have used any of our builds. Put on one zero, their energies agreed within 0.13 meV per atom in nine of ten, but about one magnetic run in fifty ended in another state."}, "notes": ["A learned potential took the relaxation's first steps, and DFT finished it. No distortion of lower symmetry was looked for, except any that an order of spins or orbitals brings, so the crystal may be unstable against one.", "The hull is built from a list of measured and predicted phases of these elements, in the same method. Most of those were relaxed by a learned potential and then loosely by DFT, which in a few left the potential's cell as it was.", "In our tests the cohesive energies of 22 transition metals missed by 0.4 eV per atom on average, and a compound carries its elements' errors in proportion.", "The states at the Fermi level are averaged over about 0.1 eV.", "The formation energy is relative to fcc Ca, ferromagnetic fcc Co (lower in r²SCAN than its usual form) and α-Ga.", "Our list of phases has no other structure of this formula, so none was compared.", "r²SCAN puts the magnetic metals Cr, Fe and Co too low in energy beside many of their compounds, so one that has been made can seem unstable, most of all where that element is among its competing phases. In our tests, the formation energies of CoSb, Co₂P, Zr₂Co, HfCo₂, FeGe, FeSi and Cr₃Si lay about 0.1 to 0.2 eV per atom above measured ones, but those of Pt's alloys with Cr or Fe (CrPt₃, FePt, FePt₃ and Fe₃Pt) lay about as far below.", "r²SCAN can give a metal moments that are too large, or that the real one lacks, and can choose the wrong order."], "structure": {"cell": {"a": 5.087, "c": 4.054}, "sites": [["Ca", "1a", 0, 0, 0], ["Co", "3g", 0.5, 0, 0.5], ["Ga", "2c", "1/3", "2/3", 0]], "relaxed_in": "r²SCAN", "before_relaxation": {"source": "a calculated one from the Alexandria database", "space_group": "P6/mmm", "cell": {"a": 5.228, "c": 3.832}, "sites": [["Ca", "1a", 0, 0, 0], ["Co", "3g", 0.5, 0, 0.5], ["Ga", "2c", "1/3", "2/3", 0]]}}, "values": {"formation_energy_eV_per_atom": -0.177, "energy_above_hull_meV_per_atom": 123, "cohesive_energy_eV_per_atom": 3.83, "band_gap_eV": 0.0, "states_at_fermi_level_per_eV_per_atom": 0.46, "unenhanced_sommerfeld_coefficient_mJ_per_K2_per_mol_of_atoms": 1.09, "density_g_per_cm3": 6.51, "volume_Å3_per_atom": 15.14, "magnetic_order": "antiferromagnetic", "kind_of_order_is_decided_in_this_method": true, "net_moment_μB_per_formula_unit": 0.0, "dimensions_of_bonding": 3, "is_polar": false, "nearest_neighbours_Å": {"Co–Ga": 2.5, "Ca–Ga": 2.94}, "neighbours": {"Ca": "6 Ga at 2.94 Å and 12 Co at 3.25 Å", "Co": "4 Ga at 2.50 Å, 4 Co at 2.54 Å and 4 Ca at 3.25 Å [icosahedron]", "Ga": "6 Co at 2.50 Å, 3 Ca at 2.94 Å and 3 Ga at 2.94 Å"}, "lowest_mixture_of_other_formulas": [{"formula": "CaGa2", "space_group": "P6_3/mmc", "share_of_atoms": 0.5, "formation_energy_eV_per_atom": -0.601, "structure_is_from": "the Materials Project"}, {"formula": "Co", "share_of_atoms": 0.5}], "energy_above_that_mixture_meV_per_atom": 123}, "run_times": {"relaxation_and_ground_state": ["The learned potential PET-OMat, first guess at the structure, which DFT may not use (6 atoms): 6 s on 4 vCPUs (AMD EPYC).", "r²SCAN single point, 7 runs: from 8 s (6 atoms, 640 k-points, light settings) to 28 s (6 atoms, 640 k-points, spin-polarised, light settings) on 4 vCPUs (AMD EPYC), summing to 1.9 min.", "r²SCAN single point, 6 runs (12 atoms, spin-polarised): from 14 s (600 k-points) to 27 s (320 k-points, light settings) on 16 vCPUs, summing to 1.9 min.", "r²SCAN relaxation (6 atoms, 490 k-points, spin-polarised, 7 steps): 25 s on 4 vCPUs (AMD EPYC).", "r²SCAN relaxation, 3 runs (spin-polarised): from 12 s (12 atoms, 320 k-points, 4 steps) to 29 s (12 atoms, 320 k-points, 6 steps) on 16 vCPUs (AMD EPYC), summing to 58 s.", "r²SCAN single point with band energies (12 atoms, 600 k-points, bands at 125 k-points, spin-polarised): 26 s on 16 vCPUs (AMD EPYC).", "Together these used 63 vCPU-minutes."]}}